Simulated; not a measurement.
{"formula": "ScNi2Ga", "space_group": "Fm-3m", "property": "plasma frequency and Fermi velocity", "method": {"name": "r²SCAN", "program": "The DFT code and BoltzTraP2 26.3.1", "known_error": "In our tests on 28 metals, its plasma frequencies missed the measured ones by 13% in the median and were mostly too high, most of all in the magnets Fe and FeSn, at 1.7 and 2.6 times the measured."}, "notes": ["BoltzTraP2 interpolated the bands from 145 irreducible k-points. The sums over the Fermi surface are at 300 K, without spin–orbit coupling. The plasma frequency is Drude's, unscreened. All electrons are taken to have one mean free path λ, which isn't calculated. Correlations that make electrons heavier are left out.", "The remaining notes are on the crystal's structure and ground state.", "A real form can lie above another if it is made at high pressure or temperature. DFT can also misrank two forms, as r²SCAN puts rutile above anatase, and hcp Co above bcc."], "values": {"plasma_frequency_eV": 5.39, "rms_fermi_velocity_1e5_m_per_s": 5.09, "resistivity_times_mean_free_path_1e-16_ohm_m2": 8.79}, "structure": {"cell": {"a": 5.987}, "sites": [["Sc", "4a", 0, 0, 0], ["Ni", "8c", 0.25, 0.25, 0.25], ["Ga", "4b", 0.5, 0.5, 0.5]], "relaxed_in": "r²SCAN", "starting_structure": "a measured one from the Crystallography Open Database"}, "ground_state": {"method": "r²SCAN", "program": "dft", "energy_above_hull_meV_per_atom": 26, "magnetic_order": "none"}, "notes_on_the_results": {"notes": ["The remaining notes are on the crystal's structure and ground state.", "Another structure of this formula, one from OQMD in space group P6_3/mmc, lies 7 meV per atom below the crystal."]}, "run_times": {"this_property": ["r²SCAN single point with band energies, 3 runs (4 atoms, 9×9×9 k-mesh): from 4 s (bands at 56 k-points) to 9 s (bands at 320 k-points) on 4 vCPUs (AMD EPYC), summing to 19 s.", "BoltzTraP2, band interpolation and Boltzmann transport, 2 runs (4 atoms, 4 bands): 5 s (145 irreducible k-points) and 6 s (56 irreducible k-points) on 4 vCPUs (AMD EPYC).", "Together these used 2.0 vCPU-minutes."]}}